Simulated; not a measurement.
{"formula": "C14H12N2O4", "space_group": "P-1", "property": "band gap", "method": {"name": "HSE06, without phonons or spin–orbit coupling, but for the values that name the coupling", "program": "dft", "known_error": ""}, "notes": ["HSE06's band edges were sought on its k-mesh, at points where the ground state's bands lie at or near their edges, and where its own levels pointed to a narrower gap. So a place that symmetry doesn't fix is usually taken from those bands, and is only rough.", "Coordinates of k are in the reciprocal axes of the conventional cell."], "structure": {"cell": {"a": 3.69, "b": 7.848, "c": 10.603, "alpha": 73.91, "beta": 86.92, "gamma": 80.39}, "sites": [["C", "2i", -0.014, 0.4549, 0.2185], ["C", "2i", 0.0593, 0.6917, 0.675], ["C", "2i", 0.1057, 0.2105, 0.8777], ["C", "2i", 0.112, 0.1216, 0.3263], ["C", "2i", 0.1632, 0.3736, 0.7729], ["C", "2i", 0.3596, 0.353, 0.6614], ["C", "2i", 0.3972, 0.5069, 0.5608], ["H", "2i", 0.0962, 0.9651, 0.6642], ["H", "2i", 0.1546, 0.8805, 0.9646], ["H", "2i", 0.1415, 0.4355, 0.1327], ["H", "2i", 0.2733, 0.1177, 0.2378], ["H", "2i", 0.2898, 0.0643, 0.4117], ["H", "2i", 0.4775, 0.2218, 0.6512], ["O", "2i", 0.1126, 0.7606, 0.026], ["O", "2i", 0.2506, 0.0597, 0.8716], ["N", "2i", 0.2483, 0.6717, 0.5675]], "relaxed_in": "r²SCAN+rVV10", "starting_structure": "a measured one from the Crystallography Open Database"}, "values": {"band_gap_eV": 3.61, "gap_type": "indirect, but nearly direct", "valence_top_at": "near k = (0.42, 0.15, 0.42)", "conduction_bottom_at": "zone-boundary point k = (0.5, 0.5, 0)", "least_direct_gap_eV": 3.63, "least_direct_gap_at": "zone-boundary point k = (0.5, 0.5, 0)", "band_gap_with_spin_orbit_eV": 3.61}, "ground_state": {"method": "r²SCAN+rVV10", "program": "dft", "energy_above_hull_meV_per_atom": 181, "band_gap_eV": 2.91, "magnetic_order": "none"}, "notes_on_the_results": {"notes": ["Spin–orbit coupling doesn't change the gap in r²SCAN on this structure, and so is taken not to change HSE06's.", "The remaining notes are on the crystal's structure and ground state.", "Its volume ends 6% smaller than in the measured structure from which it began. The calculation leaves out thermal and zero-point expansion."]}, "run_times": {"this_property": ["HSE06 single point with band energies (32 atoms, 36 k-points, bands at 7 k-points): 38 s on 16 vCPUs (Intel Xeon).", "r²SCAN single point, 2 runs (32 atoms): 6 s (36 k-points) and 6 s (150 k-points) on 16 vCPUs (AMD EPYC).", "r²SCAN single point with band energies, 2 runs (32 atoms, 36 k-points): 5 s (bands at 132 k-points) and 6 s (bands at 22 k-points) on 16 vCPUs.", "r²SCAN+SOC single point with band energies (32 atoms, 36 k-points, with a search for the band edges over many further k-points): 18 s on 16 vCPUs (Intel Xeon).", "Together these used 21 vCPU-minutes.", "Of these, the runs added for a study of the band edges with spin–orbit coupling (methods run: r²SCAN, r²SCAN+SOC) used 11 vCPU-minutes.", "A calculation may also rest on runs that weren't added for it."]}}